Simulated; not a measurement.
{"formula": "Ti6CuP2", "space_group": "P-62m", "property": "plasma frequency and Fermi velocity", "method": {"name": "r²SCAN", "program": "The DFT code and BoltzTraP2 26.3.1", "known_error": "In our tests on 28 metals, its plasma frequencies missed the measured ones by 13% in the median and were mostly too high, most of all in the magnets Fe and FeSn, at 1.7 and 2.6 times the measured."}, "notes": ["BoltzTraP2 interpolated the bands from 140 irreducible k-points. The sums over the Fermi surface are at 300 K, without spin–orbit coupling. The plasma frequency is Drude's, unscreened. All electrons are taken to have one mean free path λ, which isn't calculated. Correlations that make electrons heavier are left out."], "values": {"plasma_frequency_eV": 3.0, "rms_fermi_velocity_1e5_m_per_s": 2.71, "resistivity_times_mean_free_path_1e-16_ohm_m2": 15.2, "lowest_plasma_frequency_eV": 1.92, "highest_plasma_frequency_eV": 4.42, "resistivity_times_mean_free_path_along_best_axis_1e-16_ohm_m2": 7.03, "resistivity_times_mean_free_path_along_worst_axis_1e-16_ohm_m2": 36.7}, "structure": {"cell": {"a": 6.768, "c": 3.393}, "sites": [["Ti", "3f", 0.4142, 0, 0], ["Ti", "3g", 0.7414, 0, 0.5], ["Cu", "1a", 0, 0, 0], ["P", "2d", "1/3", "2/3", 0.5]], "relaxed_in": "r²SCAN", "starting_structure": "a calculated one from the Alexandria database"}, "ground_state": {"method": "r²SCAN", "program": "dft", "energy_above_hull_meV_per_atom": 66, "magnetic_order": "none"}, "notes_on_the_results": {"notes": ["The plasma frequency is 1.92 eV in the ab plane and 4.42 along c, with a root mean square of 3.00. On their own k-mesh, these sums have 0.70 states per eV and atom at the Fermi level.", "The resistivity times λ is 36.7 × 10⁻¹⁶ Ω m² in the ab plane and 7.03 along c, with a harmonic mean of 15.2."]}, "run_times": {"this_property": ["r²SCAN single point with band energies, 2 runs (9 atoms, 432 k-points): 22 s (bands at 64 k-points) and 30 s (bands at 140 k-points) on 4 vCPUs (Intel Xeon).", "r²SCAN single point with band energies (9 atoms, 432 k-points, bands at 320 k-points): 17 s on 16 vCPUs (AMD EPYC).", "BoltzTraP2, band interpolation and Boltzmann transport, 2 runs (9 atoms, 9 bands): 4 s (140 irreducible k-points) and 5 s (64 irreducible k-points) on 4 vCPUs (AMD EPYC).", "Together these used 8.6 vCPU-minutes."]}}